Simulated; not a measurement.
{"material": "amorphous SiO₂/largely crystalline HfO₂ with an oxide layer of 75% Al and 25% La", "family": "dipole layers between amorphous silica and largely crystalline hafnia", "design": {"dopant": "Al", "codopant": "La", "share": 25}, "added_cations_1e14_per_cm2": {"Al": 5.44, "La": 1.81}, "method": "Learned potentials made this structure. NEP89 quenched the two films, and PET-MAD relaxed them, and then, with every mass set to 25 u, melted the middle of the stack at 5000 K, held it at 3200 K for 4.5 ps, cooled it to 1400 K in 9 ps and then to 100 K, and relaxed it. r²SCAN at 500 eV (PAW, Γ point, dipole correction) then relaxed it for up to 12 steps, towards 0.12 eV/Å. Atoms tagged 0 stayed where the potentials put them, and those tagged 2 moved as one body. The undoped stacks' and crystalline oxides' values were calculated beforehand in the DFT code, with the same PAW files. A threshold shift is the vacuum step of a blank, which is the same stack with a layer of HfO₂, less this stack's.", "check_against_measurements": "This method missed its check: for six elements, differences between mean shifts were 0.32 V off, where 0.25 was allowed and predicting no change gives 0.44. That supports a large change's direction, and not its size. The other quantities are unchecked. Measured with Al alone, in other stacks: +40 mV for each 10¹⁴/cm² (Suarez-Segovia et al., IEEE Electron Device Letters), and +0.12 V for 0.56 nm of its oxide (Zheng et al., IEEE Transactions on Electron Devices, 2022).", "limits": "There is no silicon channel, gate metal or fixed charge, and the layer was put at the interface by hand. The potentials have no explicit long-range electrostatics. PET-MAD's energies favour large dipoles more than r²SCAN's do, so it probably exaggerates differences between layers. The slab's free faces can set its gap. The melt's height is fixed by an assumed volume for each oxide, which the added thickness mostly repeats.", "note": "This is one small glass. Its step scatters from glass to glass by 0.6 to 1.2 V, depending on the layer, so only the mean of many is a prediction. A state's shares are as the DFT code divides it among the atoms, and another division would give other shares.", "zero_of_the_shifts": "The blank only adds HfO₂ to HfO₂, which should shift nothing, yet its vacuum step lies 0.26 ± 0.05 V from that of the stack with no layer, for an unknown cause. So the zero of these shifts is unsure by about that much, and those from the blank were mostly more negative than the measured ones. This layer's mean shift is negative from the blank and positive from the stack with no layer, so the calculation doesn't show which way it moves a threshold.", "threshold_shift_of_all_cells_V": {"mean": -0.22, "standard_error": 0.081, "cells": 126, "mean_from_the_stack_with_no_layer": 0.052}, "r2SCAN": {"vacuum_step_hafnia_less_silica_eV": -0.059, "slab_gap_eV": 4.318, "highest_filled_state_shares": {"O": 0.95, "Si": 0.0, "Hf": 0.05, "Al": 0.0, "La": 0.0}, "lowest_empty_state_shares": {"O": 0.67, "Si": 0.21, "Hf": 0.03, "Al": 0.01, "La": 0.08}, "threshold_shift_V": -0.91, "largest_force_left_eV_per_angstrom": 0.118, "dopants": {"Al": {"effective_coordination_number": 4.19, "oxygen_bond_angstrom": 1.793, "share_of_its_oxygens_on_Si": 0.18, "share_of_its_oxygens_on_Hf": 0.82}, "La": {"effective_coordination_number": 4.39, "oxygen_bond_angstrom": 2.38, "share_of_its_oxygens_on_Si": 0.44, "share_of_its_oxygens_on_Hf": 0.44}}, "Si_O_Si_bridges": 45, "oxygens_on_one_Si": 6, "O_O_bonds": 0}, "structure_from_the_learned_potentials": {"cell_angstrom": [10.5, 10.5, 29.0], "elements": "O O O Si O O Si O O Si Si Si O O Si Si O Si O Si O Si Si Si O O Si O Si O O O Si Si O O Si O O Si O O Si O O O O O O O O O O Si O Si Si O O Si O O O O O O O O Si O O O O Hf Hf O O O O O O O O Hf Hf O O Hf O O O Hf O O O O Hf Hf O O O O Hf O Hf O O O Hf O Hf Hf O O O O O Hf Hf Hf O O O Hf Hf O O Hf O Hf O O O Hf O Hf O O O O Hf O Hf O O Al O La O O O O O La O Al Al O Al O O Al O Al", "tags": "01101111001111000100001000001101110101111011110100001100111001111000101021211221222121121211111111222211122221221211122112212211122222112112221111111111111111111111", "positions_angstrom": [[9.99, 1.163, 5.457], [3.415, 0.218, 14.616], [1.046, 5.782, 13.304], [6.334, 0.602, 7.247], [10.137, 8.125, 9.402], [7.868, 5.245, 12.516], [8.156, 3.737, 11.978], [0.417, 9.091, 11.506], [8.33, 4.993, 7.95], [7.31, 4.896, 9.214], [10.459, 1.826, 9.388], [3.584, 7.771, 9.332], [8.344, 9.613, 10.668], [0.48, 3.196, 10.09], [10.016, 8.405, 7.838], [2.273, 7.023, 7.067], [2.165, 5.665, 6.169], [7.515, 6.552, 11.657], [5.89, 4.426, 8.534], [10.462, 2.546, 6.246], [2.137, 4.033, 8.239], [7.879, 7.685, 6.024], [6.143, 1.51, 12.438], [8.198, 4.75, 6.333], [9.816, 9.944, 7.337], [5.176, 10.099, 6.695], [4.969, 8.501, 6.917], [7.59, 0.715, 6.229], [2.359, 5.462, 12.432], [7.187, 6.273, 10.075], [8.616, 7.689, 7.462], [6.542, 0.97, 10.961], [3.168, 2.632, 12.17], [9.538, 8.564, 10.828], [2.608, 6.528, 8.592], [7.86, 3.837, 10.347], [9.007, 10.452, 6.012], [4.57, 1.936, 12.419], [0.929, 10.15, 14.119], [7.703, 0.427, 9.998], [2.596, 10.198, 11.922], [3.49, 7.952, 6.473], [4.636, 7.481, 12.301], [8.907, 7.415, 11.766], [8.946, 1.444, 9.796], [7.021, 2.824, 12.689], [8.546, 9.016, 5.26], [2.878, 4.003, 12.984], [6.987, 0.029, 8.612], [0.841, 7.789, 7.117], [8.214, 6.169, 5.49], [1.482, 3.083, 5.886], [4.194, 7.418, 10.749], [2.238, 0.238, 13.421], [6.249, 7.796, 6.179], [5.566, 3.624, 7.135], [1.922, 3.908, 9.854], [6.23, 7.207, 12.347], [0.953, 0.598, 9.858], [2.477, 4.132, 6.654], [10.492, 2.224, 7.829], [9.583, 3.279, 12.539], [4.409, 8.777, 13.167], [2.504, 8.997, 9.585], [2.981, 2.864, 10.577], [5.664, 2.043, 7.447], [4.088, 3.887, 6.506], [4.992, 8.235, 8.506], [1.624, 9.85, 10.662], [6.736, 4.058, 6.086], [2.034, 5.233, 10.83], [9.41, 3.754, 5.903], [3.554, 0.416, 21.726], [9.086, 0.48, 19.512], [2.141, 5.672, 22.211], [2.291, 3.936, 18.048], [10.09, 9.227, 19.844], [8.762, 2.174, 23.69], [8.764, 9.17, 23.692], [0.423, 0.47, 18.423], [1.026, 0.423, 21.925], [6.277, 3.924, 21.926], [0.704, 9.173, 23.737], [3.727, 4.042, 19.571], [10.058, 0.422, 23.318], [10.262, 4.483, 18.477], [8.702, 8.796, 14.93], [2.142, 9.172, 22.211], [4.317, 2.152, 16.508], [8.763, 5.674, 23.693], [6.297, 0.414, 13.596], [8.716, 3.602, 19.634], [7.593, 2.006, 20.07], [8.311, 6.535, 17.746], [2.738, 7.449, 18.018], [7.063, 1.725, 16.277], [3.985, 7.542, 19.665], [5.792, 2.403, 17.711], [8.805, 7.417, 21.733], [3.512, 9.17, 23.684], [8.806, 0.418, 21.734], [0.703, 2.173, 23.738], [1.216, 9.096, 18.483], [2.363, 5.684, 20.029], [1.506, 5.836, 18.097], [6.278, 0.425, 21.925], [3.552, 3.92, 21.728], [1.024, 3.922, 21.923], [4.805, 7.422, 23.312], [7.991, 9.885, 17.817], [7.394, 9.173, 22.218], [2.14, 2.173, 22.21], [2.464, 9.17, 20.089], [5.951, 2.173, 23.739], [0.358, 5.96, 16.329], [7.598, 9.114, 20.076], [0.235, 7.195, 18.823], [4.805, 0.421, 23.311], [10.058, 3.922, 23.317], [6.408, 5.711, 18.493], [2.362, 2.143, 19.98], [1.027, 7.422, 21.924], [6.279, 7.424, 21.927], [0.895, 2.428, 18.565], [4.805, 3.922, 23.312], [5.952, 5.672, 23.74], [2.927, 0.028, 17.841], [7.629, 10.172, 15.857], [1.99, 1.811, 13.011], [7.392, 2.174, 22.217], [3.51, 2.17, 23.681], [3.512, 5.674, 23.682], [0.705, 5.671, 23.737], [10.058, 7.422, 23.317], [4.97, 5.744, 19.976], [8.918, 7.552, 19.588], [3.554, 7.418, 21.726], [4.832, 2.361, 19.603], [7.802, 5.652, 20.079], [8.803, 3.921, 21.734], [7.393, 5.673, 22.219], [5.952, 9.175, 23.739], [3.93, 0.472, 19.59], [5.812, 9.477, 15.759], [4.968, 9.26, 19.999], [8.636, 2.421, 16.413], [5.623, 0.427, 18.347], [0.446, 3.602, 14.229], [9.252, 2.149, 18.023], [4.987, 4.378, 17.916], [10.215, 2.266, 20.192], [1.452, 1.648, 16.14], [0.664, 9.169, 16.49], [0.043, 7.761, 14.654], [9.366, 1.064, 15.49], [6.361, 9.355, 18.749], [9.352, 5.244, 17.055], [3.61, 6.369, 12.885], [0.386, 0.256, 15.762], [7.48, 3.969, 17.968], [5.798, 7.643, 18.347], [3.105, 0.984, 16.342], [9.188, 3.969, 15.805], [5.036, 9.896, 14.3]]}, "structure_after_r2SCAN": {"cell_angstrom": [10.5, 10.5, 29.0], "elements": "O O O Si O O Si O O Si Si Si O O Si Si O Si O Si O Si Si Si O O Si O Si O O O Si Si O O Si O O Si O O Si O O O O O O O O O O Si O Si Si O O Si O O O O O O O O Si O O O O Hf Hf O O O O O O O O Hf Hf O O Hf O O O Hf O O O O Hf Hf O O O O Hf O Hf O O O Hf O Hf Hf O O O O O Hf Hf Hf O O O Hf Hf O O Hf O Hf O O O Hf O Hf O O O O Hf O Hf O O Al O La O O O O O La O Al Al O Al O O Al O Al", "tags": "01101111001111000100001000001101110101111011110100001100111001111000101021211221222121121211111111222211122221221211122112212211122222112112221111111111111111111111", "positions_angstrom": [[9.99, 1.163, 5.457], [3.258, 0.174, 14.445], [1.028, 5.778, 13.173], [6.334, 0.602, 7.247], [10.13, 8.094, 9.391], [7.91, 5.217, 12.497], [8.197, 3.711, 11.952], [0.414, 9.043, 11.477], [8.33, 4.993, 7.95], [7.31, 4.896, 9.214], [10.469, 1.797, 9.378], [3.607, 7.717, 9.324], [8.343, 9.6, 10.643], [0.542, 3.128, 10.095], [10.016, 8.405, 7.838], [2.273, 7.023, 7.067], [2.165, 5.665, 6.169], [7.512, 6.522, 11.664], [5.89, 4.426, 8.534], [10.462, 2.546, 6.246], [2.137, 4.033, 8.239], [7.879, 7.685, 6.024], [6.167, 1.521, 12.428], [8.198, 4.75, 6.333], [9.816, 9.944, 7.337], [5.176, 10.099, 6.695], [4.969, 8.501, 6.917], [7.59, 0.715, 6.229], [2.383, 5.51, 12.371], [7.212, 6.273, 10.072], [8.616, 7.689, 7.462], [6.562, 0.983, 10.953], [3.235, 2.704, 12.143], [9.522, 8.545, 10.809], [2.608, 6.528, 8.592], [7.832, 3.816, 10.329], [9.007, 10.452, 6.012], [4.607, 1.963, 12.416], [0.726, 10.312, 13.951], [7.711, 0.428, 9.994], [2.505, 10.315, 11.842], [3.49, 7.952, 6.473], [4.642, 7.484, 12.193], [8.897, 7.407, 11.76], [8.953, 1.439, 9.783], [7.09, 2.791, 12.71], [8.546, 9.016, 5.26], [3.049, 4.115, 12.899], [6.987, 0.029, 8.612], [0.841, 7.789, 7.117], [8.214, 6.169, 5.49], [1.482, 3.083, 5.886], [4.286, 7.178, 10.644], [2.061, 0.35, 13.307], [6.249, 7.796, 6.179], [5.566, 3.624, 7.135], [1.955, 3.889, 9.848], [6.207, 7.112, 12.372], [0.92, 0.506, 9.737], [2.477, 4.132, 6.654], [10.492, 2.224, 7.829], [9.644, 3.257, 12.416], [4.455, 8.933, 12.766], [2.55, 8.936, 9.637], [3.058, 2.883, 10.54], [5.664, 2.043, 7.447], [4.088, 3.887, 6.506], [4.992, 8.235, 8.506], [1.602, 9.822, 10.614], [6.736, 4.058, 6.086], [2.049, 5.238, 10.776], [9.41, 3.754, 5.903], [3.289, 0.388, 21.304], [8.783, 0.464, 19.062], [1.877, 5.644, 21.789], [2.043, 3.928, 17.624], [9.848, 9.254, 19.416], [8.498, 2.146, 23.269], [8.5, 9.142, 23.27], [0.095, 0.416, 17.765], [0.762, 0.395, 21.504], [6.013, 3.896, 21.504], [0.44, 9.146, 23.316], [3.49, 4.036, 19.155], [9.794, 0.394, 22.896], [10.032, 4.464, 18.107], [8.489, 8.743, 14.542], [1.878, 9.144, 21.789], [4.115, 2.193, 16.165], [8.499, 5.646, 23.271], [6.266, 0.372, 13.546], [8.49, 3.581, 19.23], [7.32, 2.001, 19.619], [8.078, 6.551, 17.352], [2.486, 7.422, 17.63], [6.813, 1.708, 15.903], [3.752, 7.53, 19.261], [5.607, 2.411, 17.356], [8.541, 7.389, 21.312], [3.248, 9.142, 23.262], [8.542, 0.39, 21.313], [0.439, 2.145, 23.317], [0.973, 9.055, 18.123], [2.104, 5.646, 19.622], [1.243, 5.821, 17.718], [6.014, 0.397, 21.504], [3.288, 3.892, 21.306], [0.76, 3.894, 21.501], [4.541, 7.394, 22.891], [7.755, 9.879, 17.419], [7.129, 9.146, 21.797], [1.876, 2.146, 21.789], [2.231, 9.14, 19.69], [5.687, 2.145, 23.317], [0.096, 5.882, 15.947], [7.338, 9.097, 19.647], [-0.014, 7.174, 18.469], [4.541, 0.394, 22.889], [9.794, 3.894, 22.895], [6.167, 5.724, 18.084], [2.106, 2.101, 19.548], [0.763, 7.394, 21.503], [6.014, 7.396, 21.506], [0.664, 2.396, 18.141], [4.541, 3.894, 22.89], [5.688, 5.644, 23.318], [2.673, 0.033, 17.504], [7.434, 10.132, 15.431], [2.002, 1.949, 12.944], [7.128, 2.146, 21.796], [3.246, 2.143, 23.26], [3.248, 5.646, 23.261], [0.441, 5.643, 23.316], [9.793, 7.394, 22.895], [4.726, 5.729, 19.572], [8.658, 7.552, 19.18], [3.29, 7.39, 21.304], [4.59, 2.365, 19.23], [7.552, 5.642, 19.666], [8.538, 3.893, 21.313], [7.128, 5.645, 21.798], [5.688, 9.147, 23.317], [3.715, 0.469, 19.218], [5.621, 9.348, 15.54], [4.736, 9.239, 19.582], [8.382, 2.381, 16.008], [5.385, 0.434, 17.968], [0.424, 3.685, 14.196], [8.992, 2.166, 17.627], [4.776, 4.365, 17.528], [9.972, 2.184, 19.755], [1.268, 1.728, 15.885], [0.518, 9.061, 16.129], [-0.097, 7.807, 14.29], [9.152, 0.996, 15.207], [6.105, 9.34, 18.291], [9.052, 5.192, 16.693], [3.502, 6.555, 12.872], [0.162, 0.269, 15.719], [7.301, 4.021, 17.53], [5.538, 7.627, 17.926], [2.917, 1.024, 16.071], [8.959, 3.923, 15.433], [4.87, 9.887, 14.117]]}, "run_times": ["melt and quench of 2 cells with the learned potential PET-MAD, 64 runs (164 atoms): 3,128 to 5,920 s each on 4 vCPUs (AMD EPYC).", "r²SCAN relaxation, 128 runs (164 atoms): 128 to 1,549 s each on 16 vCPUs (AMD EPYC, Intel Xeon).", "HSE06 single point, 4 runs (164 atoms): 584 to 747 s each on 16 vCPUs (Intel Xeon)."]}